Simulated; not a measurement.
{"material": "Fm-3m NdTe(100) on P-6m2 TaN(10-10)", "family": "joints between two conductors", "design": {"substrate": "TaN P-6m2", "film": "NdTe", "fit": 1}, "method": "One abrupt interface between two stoichiometric slabs in vacuum, at 0 K, with the film strained to the substrate. Indices are on the axes of each space group's standard setting. Each crystal was relaxed beforehand in r²SCAN+rVV10 in VASP. The learned potential PET-MAD ranked its faces and endings, and with D3 chose the arrangement, and but for magnetic metals and some other magnets set the film's thinning and inner displacements and each slab's far face, which DFT holds as they are. r²SCAN+rVV10 in our DFT code (PAW, 480 eV, dipole correction) relaxed up to 6 Å on each side of the interface, and the same atoms of each slab alone, for up to three pairs of endings. The values are those of the pair with the highest work of separation less the cost of its two cuts, which is the potential's less what the bare slabs gain in DFT.", "check_against_measurements": {"summary": "The works were compared with published values for 30 pairs. The 6 pairs of solid elements, whose values rest on estimated surface energies, were 0.27 J/m² off (root mean square), but the 24 of a metal on a carbide, nitride or boride, mostly measured as liquid drops and then raised by 28% (the median by which the solid metals' calculated surface energies exceed their liquids' measured surface tensions), were 1.3 J/m² too high on average, and their differences hardly beat predicting none (1.15 against 1.26 J/m²). The work functions of 41 faces, nearly all of elements, were 0.31 eV off, and 0.11 eV too low on average. Works between other compounds, and the distance, are unchecked. About a fifth of the library was added after this comparison: most of its magnets, ordered alloys and semimetals, every crystal of over 24 atoms, and those with Pr, Nd or a noble gas.", "properties": {"work of separation": {"bar": "missed, with an error in a change of 1.18 J/m², against a bar of 0.45 and 1.44 for predicting no change", "least_change_taken_as_resolved": "1.45 J/m²"}, "contact potential": {"bar": "missed, with an error in a change of 0.41 eV, against a bar of 0.30 and 0.82 for predicting no change", "least_change_taken_as_resolved": "0.45 eV"}}}, "warnings": ["The 4f electrons of Nd are held in the core, as for a trivalent atom, by pslibrary's PAW files with an added f projector that was set by agreement with VASP.", "Nothing tests how far the two crystals would react in time, or whether this interface could be grown. Other faces, endings or oxygen contents can give very different values."], "substrate": {"formula": "TaN", "space_group": "P-6m2", "lattice_lengths_A": [2.931, 2.931, 2.881], "face": "(10-10)", "cells_in_the_ending": 1, "outer_planes_before_relaxing": "N, Ta at 0.8 Å, N at 2.5 Å", "on_the_relaxed_bare_face": "each element's outermost atom lies at a depth of 0.0 Å for N and 0.6 Å for Ta", "bare_work_function_eV": 5.44}, "film": {"formula": "NdTe", "space_group": "Fm-3m", "lattice_lengths_A": [6.339, 6.339, 6.339], "face": "(100)", "cells_in_the_ending": 1, "outer_planes_before_relaxing": "NdTe, NdTe at 3.2 Å", "on_the_relaxed_bare_face": "each element's outermost atom lies at a depth of 0.0 Å for Te and 0.5 Å for Nd", "note": "The lattice lengths are the unstrained crystal's, and the bare levels the strained film's.", "bare_work_function_eV": 2.88}, "fit": "2 cells of NdTe(100) on 5 of TaN(10-10), with [010] along [1-21-6], in 42.2 Å² and 66 atoms; the film is strained by +3.4% and +1.6% in the plane and −0.5% along its normal", "values": {"work_of_separation_J_per_m2": 1.75, "shortest_distance_across_A": 2.55, "contact_potential_eV": -2.56}, "standard_errors": {}, "definitions": {"work_of_separation_J_per_m2": "The energy to part the interface into two relaxed slabs, with the film still strained.", "shortest_distance_across_A": "The shortest distance between an atom of the substrate and one of the film.", "contact_potential_eV": "The film's work function less the substrate's, on the bare faces that join."}, "search": ["the learned potential PET-MAD, with D3's dispersion, relaxed 32 placings, and has a work of separation of 1.75 J/m² for this one", "TaN ends, before relaxing and in one cell of its face, in N, Ta at 0.8 Å, N at 2.5 Å", "NdTe ends, before relaxing and in one cell of its face, in NdTe, NdTe at 3.2 Å", "the potential has no spin, and was given La in place of Nd"], "other_endings": [], "bonding": "shortest distance across 2.55 Å (Nd–N, the film's atom first); contacts within 1.17 times their covalent radii and 0.7 Å of both atoms' shortest: Nd–N 9.5 per nm² at 2.55–2.61 Å", "structure": {"cell_A": [[-5.762, 2.93, 0.0], [-2.881, -5.861, 0.0], [0.0, 0.0, 38.4]], "symbols": "Ta N Ta N Ta N Ta N Ta N Ta N Ta N Ta N Ta N Ta N Ta N Ta N Ta N Ta N Ta N Ta N Ta N Ta N Ta N Ta N Ta N Ta N Ta N Ta N Ta N Nd Te Nd Te Nd Te Nd Te Nd Te Nd Te Nd Te Nd Te", "substrate_atoms": 50, "positions_from_the_learned_potential_A": [[-5.76, 0.0, 7.34], [-4.32, -1.46, 8.17], [-5.76, -1.46, 9.86], [-4.32, -2.93, 10.71], [-5.76, -0.0, 12.39], [-4.32, -1.47, 13.24], [-5.76, -1.47, 14.95], [-4.34, -2.93, 15.78], [-5.76, -2.93, 17.59], [-4.31, -1.41, 18.26], [-2.88, -5.86, 7.34], [-4.32, 1.47, 8.17], [-5.76, 1.47, 9.86], [-4.32, -0.0, 10.71], [-5.76, 2.93, 12.39], [-4.32, 1.47, 13.24], [-5.76, 1.47, 14.93], [-4.32, 0.0, 15.76], [-5.78, 0.0, 17.48], [-4.32, 1.42, 18.28], [-2.88, 0.0, 7.34], [-1.44, -1.46, 8.17], [-2.88, -1.46, 9.86], [-1.44, -2.93, 10.71], [-2.88, -0.0, 12.39], [-1.44, -1.47, 13.24], [-2.88, -1.47, 14.93], [-7.2, -0.01, 15.73], [-2.88, -2.89, 17.46], [-1.44, -1.47, 18.1], [-5.76, -2.93, 7.34], [-4.32, -4.39, 8.17], [-5.76, -4.4, 9.86], [-1.44, -0.0, 10.71], [-5.76, -2.93, 12.39], [-4.32, -4.4, 13.24], [-5.76, -4.39, 14.95], [-1.44, 0.01, 15.74], [-2.86, -0.01, 17.47], [-4.28, -4.4, 18.27], [-2.88, -2.93, 7.34], [-7.2, -1.46, 8.17], [-2.88, -4.4, 9.86], [-7.2, -2.93, 10.71], [-2.88, -2.93, 12.39], [-7.2, -1.47, 13.24], [-2.88, -4.4, 14.94], [-7.19, -2.93, 15.79], [-5.77, 2.9, 17.49], [-7.25, -1.46, 18.25], [-5.72, -2.75, 30.66], [-4.28, 0.18, 31.06], [-4.29, 0.18, 27.73], [-5.73, -2.75, 27.59], [-5.72, -2.75, 24.45], [-4.28, 0.18, 24.34], [-4.27, 0.19, 20.45], [-5.73, -2.75, 21.29], [-1.4, -1.29, 30.66], [-2.84, -4.22, 31.06], [-2.85, -4.21, 27.73], [-1.41, -1.28, 27.59], [-1.4, -1.28, 24.46], [-2.84, -4.21, 24.35], [-2.83, -4.22, 20.39], [-1.38, -1.26, 21.33]], "relaxed_positions_A": [[-5.76, 0.0, 7.34], [-4.32, -1.46, 8.17], [-5.76, -1.46, 9.86], [-4.32, -2.93, 10.71], [-5.76, 0.0, 12.39], [-4.32, -1.47, 13.24], [-5.76, -1.47, 14.95], [-4.33, -2.92, 15.8], [-5.76, -2.92, 17.58], [-4.31, -1.38, 18.26], [-2.88, -5.86, 7.34], [-4.32, 1.47, 8.17], [-5.76, 1.47, 9.86], [-4.32, -0.0, 10.71], [-5.76, 2.93, 12.39], [-4.32, 1.47, 13.24], [-5.76, 1.47, 14.93], [-4.32, 0.0, 15.78], [-5.79, -0.0, 17.46], [-4.33, 1.4, 18.26], [-2.88, 0.0, 7.34], [-1.44, -1.46, 8.17], [-2.88, -1.46, 9.86], [-1.44, -2.93, 10.71], [-2.88, 0.0, 12.39], [-1.44, -1.47, 13.24], [-2.88, -1.46, 14.93], [-7.2, -0.01, 15.76], [-2.88, -2.9, 17.46], [-1.44, -1.46, 18.08], [-5.76, -2.93, 7.34], [-4.32, -4.39, 8.17], [-5.76, -4.4, 9.86], [-1.44, -0.0, 10.71], [-5.76, -2.93, 12.39], [-4.32, -4.4, 13.24], [-5.76, -4.38, 14.95], [-1.43, 0.01, 15.76], [-2.85, 0.01, 17.46], [-4.26, -4.39, 18.25], [-2.88, -2.93, 7.34], [-7.2, -1.46, 8.17], [-2.88, -4.4, 9.86], [-7.2, -2.93, 10.71], [-2.88, -2.93, 12.39], [-7.2, -1.47, 13.24], [-2.88, -4.39, 14.93], [-7.19, -2.93, 15.8], [-5.76, 2.91, 17.47], [-7.26, -1.46, 18.24], [-5.72, -2.82, 30.49], [-4.28, 0.11, 30.89], [-4.29, 0.11, 27.56], [-5.73, -2.82, 27.41], [-5.73, -2.82, 24.32], [-4.29, 0.11, 24.23], [-4.31, 0.07, 20.43], [-5.75, -2.86, 21.22], [-1.4, -1.36, 30.49], [-2.84, -4.29, 30.89], [-2.85, -4.29, 27.56], [-1.41, -1.35, 27.41], [-1.41, -1.35, 24.33], [-2.85, -4.28, 24.23], [-2.86, -4.34, 20.39], [-1.42, -1.39, 21.24]], "largest_force_eV_per_A": 0.046}, "run_times": ["structure search with the learned potential PET-MAD and D3 (66 atoms): 87 s on 16 vCPUs (AMD EPYC).", "r²SCAN+rVV10 relaxation of a slab in our DFT code, 3 runs (16 to 66 atoms): 49 to 200 s each on 16 vCPUs (Intel Xeon).", "r²SCAN+rVV10 single point of a slab in our DFT code, 3 runs (16 to 66 atoms): 28 to 138 s each on 16 vCPUs (Intel Xeon)."]}